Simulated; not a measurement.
{"formula": "Ba4RhSe", "space_group": "C2/m", "property": "relaxed structure and formation energy", "method": {"name": "r²SCAN+rVV10", "program": "dft", "known_error": "On layered crystals in our tests, it missed measured formation enthalpies by 0.08 eV per atom and volumes by 1.9% on average. Its competing phases and elements may have used any of our builds. Put on one zero, their energies agreed within 0.13 meV per atom in nine of ten, but about one magnetic run in fifty ended in another state."}, "notes": ["A learned potential took the relaxation's first steps, and DFT finished it. No distortion of lower symmetry was looked for, except any that an order of spins or orbitals brings, so the crystal may be unstable against one.", "The hull is built from a list of measured and predicted phases of these elements, in the same method. Most of those were relaxed by a learned potential and then loosely by DFT, which in a few left the potential's cell as it was.", "In our tests the cohesive energies of 22 transition metals missed by 0.4 eV per atom on average, and a compound carries its elements' errors in proportion.", "The states at the Fermi level are averaged over about 0.1 eV.", "A label such as Ba1 counts that element's sites, in the structure's order.", "The formation energy is relative to bcc Ba, fcc Rh and trigonal Se.", "Our list of phases has no other structure of this formula, so none was compared.", "r²SCAN+rVV10 can give a metal moments that are too large, or that the real one lacks, and can choose the wrong order."], "caution": "Some of these results are doubtful; see the notes after them.", "values": {"formation_energy_eV_per_atom": -0.845, "energy_above_hull_meV_per_atom": 81, "cohesive_energy_eV_per_atom": 3.75, "band_gap_eV": 0.0, "states_at_fermi_level_per_eV_per_atom": 0.56, "unenhanced_sommerfeld_coefficient_mJ_per_K2_per_mol_of_atoms": 1.31, "density_g_per_cm3": 4.42, "volume_Å3_per_atom": 45.82, "magnetic_order": "ferromagnetic", "kind_of_order_is_decided_in_this_method": false, "net_moment_μB_per_formula_unit": 0.89, "dimensions_of_bonding": 2, "is_polar": false, "nearest_neighbours_Å": {"Ba–Rh": 2.99, "Ba–Se": 3.24}, "neighbours": {"Ba1": "1 Rh at 2.99 Å and 2 Se at 3.25 Å", "Ba2": "2 Rh at 3.13 Å and 1 Se at 3.24 Å", "Rh": "6 Ba (2 at 2.99 and 4 at 3.13 Å) [octahedron, angles 86 to 94°]", "Se": "6 Ba (2 at 3.24 and 4 at 3.25 Å) [SeBa₆ octahedron, angles 82 to 98°]"}, "lowest_mixture_of_other_formulas": [{"formula": "Ba3Rh", "space_group": "C2/m", "share_of_atoms": 0.667, "formation_energy_eV_per_atom": -0.191, "structure_is_by_analogy": true}, {"formula": "BaSe", "space_group": "Fm-3m", "share_of_atoms": 0.333, "formation_energy_eV_per_atom": -2.395, "structure_is_from": "the Materials Project"}], "energy_above_that_mixture_meV_per_atom": 81}, "structure": {"cell": {"a": 15.111, "b": 4.572, "c": 8.109, "beta": 101.11}, "sites": [["Ba", "4i", 0.1131, 0, 0.3456], ["Ba", "4i", 0.3856, 0, 0.1188], ["Rh", "2a", 0, 0, 0], ["Se", "2d", 0, 0.5, 0.5]], "relaxed_in": "r²SCAN+rVV10", "before_relaxation": {"source": "a calculated one from the Alexandria database", "space_group": "C2/m", "cell": {"a": 15.51, "b": 4.612, "c": 8.241, "beta": 100.89}, "sites": [["Ba", "4i", 0.1118, 0, 0.3472], ["Ba", "4i", 0.3871, 0, 0.1208], ["Rh", "2a", 0, 0, 0], ["Se", "2d", 0, 0.5, 0.5]]}}, "notes_on_the_results": {"notes": ["The strongest bonds, judged by their lengths, form layers, and the shortest contact between those is Ba–Ba at 4.76 Å.", "The magnetic order is undecided, since no order with opposed spins was tried."]}, "run_times": {"relaxation_and_ground_state": ["The learned potential PET-MAD, first guess at the structure, which DFT may not use (6 atoms): 9 s on 4 vCPUs (Intel Xeon).", "r²SCAN+rVV10 single point, 2 runs (6 atoms): 12 s (128 k-points, light settings) and 28 s (36 k-points, spin-polarised) on 4 vCPUs (AMD EPYC).", "r²SCAN+rVV10 single point, 2 runs (6 atoms, 128 k-points, spin-polarised, light settings): 9 to 13 s each on 16 vCPUs (AMD EPYC).", "r²SCAN+rVV10 relaxation, 5 runs (6 atoms): from 15 s (128 k-points, 6 steps) to 88 s (384 k-points, spin-polarised, 7 steps) on 16 vCPUs (AMD EPYC), summing to 3.7 min.", "r²SCAN+rVV10 single point with band energies, 2 runs (6 atoms, 384 k-points, bands at 238 k-points, spin-polarised): 38 to 61 s each on 16 vCPUs (AMD EPYC).", "Together these used 95 vCPU-minutes."]}}